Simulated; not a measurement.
{"formula": "AlCr2VS6", "space_group": "R3", "property": "magnetocrystalline anisotropy and orbital moments", "method": {"name": "r²SCAN with spin–orbit coupling, in the projected form, by second variation, without the spins' canting", "program": "dft", "known_error": "Our tests hardly cover such a crystal, and so don't give its error. r²SCAN has no unique form for spins that can tilt. On 60 random magnets with small cells, in the DFT code but with older PAW data and coarser k-meshes, the spin–orbit part in its multicollinear form, which we trust less, differed from the projected form's by a median of 21%, and had the other sign for 6."}, "notes": ["The anisotropy is for 0 K, and includes the dipolar energy. We haven't tested the orbital moments against measurements.", "An element's sites are numbered as they come in the structure.", "The remaining notes are on the crystal's structure and ground state.", "r²SCAN can choose the wrong magnetic order, or give one to a crystal that really has none."], "caution": "Some of these results are doubtful; see the notes after them.", "structure": {"cell": {"a": 6.058, "c": 16.298}, "sites": [["Al", "3a", 0, 0, 0], ["Cr", "3a", 0, 0, 0.1912], ["Cr", "3a", 0, 0, 0.6919], ["V", "3a", 0, 0, 0.5028], ["S", "9b", 0.0008, 0.6916, 0.0952], ["S", "9b", 0.0215, 0.3548, 0.2632]], "relaxed_in": "r²SCAN", "starting_structure": "a calculated one from the Alexandria database"}, "values": {"anisotropy_constant_MJ_per_m3": -0.083, "anisotropy_energy_meV_per_magnetic_atom": -0.03, "easy_plane_at_right_angles_to": "c", "direction_is_clear_of_the_known_error": false, "spin_magnetisation_T": 0.54, "orbital_moments_μB": {"spins along c": {"Cr1": -0.016, "Cr2": -0.014, "V": -0.018}, "spins along a": {"Cr1": -0.016, "Cr2": -0.014, "V": -0.028}}}, "ground_state": {"method": "r²SCAN", "program": "dft", "energy_above_hull_meV_per_atom": 49, "magnetic_order": "ferromagnetic"}, "notes_on_the_results": {"notes": ["These values may be far off, even in sign, since it is an insulator whose V has 2 of one spin's d orbitals, and none of the other's, over 80% full.", "Spin–orbit coupling is added to the collinear state by second variation. In r²SCAN the spin moments within atomic spheres are Al 0.04, Cr1 2.77, Cr2 2.79, V 1.72, S1 −0.06, S2 −0.05 μB. The magnetic atoms are taken to be those of Cr1, Cr2 and V. Without spin–orbit coupling, and on a rough k-mesh, the gap is about 0.7 eV.", "The spins come out lying in the plane at right angles to c. Along c they cost 0.0297 meV per magnetic atom more, so K = −0.083 MJ/m³. K is less than semilocal functionals usually miss by in an insulator, so which direction is easier isn't settled.", "In meV per magnetic atom, the energy along a less that along c is made of −0.0317 from spin–orbit coupling in second variation and +0.0020 from the dipolar fields between the atoms (without a sample's shape). Half the change in each element's spin–orbit energy is Al −0.0001, Cr +0.0017, V −0.0325, S −0.0006. That splits what two elements cause together equally between them, and would add up to the first part if second order were exact.", "Orbital moments are means over a site's atoms, projected on orthogonalised (Löwdin) atomic orbitals, in second variation, and positive where parallel to the atom's spin.", "The anisotropy field 2|K|/M would be 0.385 T, but no field, magnetic hardness or energy product is given as a value, since K's sign isn't settled.", "The dipolar part is summed over the spin density of the run without spin–orbit coupling. It leaves out each atom's field on itself, taking an atom to be all the points that lie nearest to it. With touching spheres as the atoms, it would be +0.0018 meV per magnetic atom, in place of +0.0020.", "In its projected form, r²SCAN sees the spin density only along the direction that is being tested, so a tilt of the spins away from that direction has no exchange field. Symmetry lets the spins cant when they lie along some of these directions. The projected form leaves out the energy of that canting, which can exceed the whole anisotropy, and reverse its sign. Second variation in the multicollinear form, which includes canting but can also give an ion a false anisotropy, above all one of spin ½, would make the whole energy along a less that along c −0.0208 meV per magnetic atom, in place of −0.0297.", "The finest k-mesh has 784 points, with a smearing of 0.05 eV. The directions are compared by their free energies at that smearing. The PAW data and the cutoff, of 528 eV, are the defaults of the DFT code.", "The remaining notes are on the crystal's structure and ground state.", "Without a U, the gap in r²SCAN of a compound with moments on an open d shell can be several times too narrow."]}, "run_times": {"this_property": ["r²SCAN single point (10 atoms, 98 k-points, spin-polarised): 12 s on 4 vCPUs (Intel Xeon).", "NumPy and SciPy, dipolar sum over the spin density: 4 s on 4 vCPUs (Intel Xeon).", "r²SCAN single point with force-theorem magnetic anisotropy, continued from the converged state, 3 runs (10 atoms, 98 k-points, spin-polarised): from 32 s to 2.4 min (784-point k-mesh for the non-self-consistent bands) on 4 vCPUs (Intel Xeon), summing to 4.5 min.", "Together these used 19 vCPU-minutes."]}}